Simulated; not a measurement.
{"formula": "YMgAl4", "space_group": "Immm", "property": "plasma frequency and Fermi velocity", "method": {"name": "r²SCAN", "program": "The DFT code and BoltzTraP2 26.3.1", "known_error": "In our tests on 28 metals, its plasma frequencies missed the measured ones by 13% in the median and were mostly too high, most of all in the magnets Fe and FeSn, at 1.7 and 2.6 times the measured."}, "notes": ["BoltzTraP2 interpolated the bands from 749 irreducible k-points. The sums over the Fermi surface are at 300 K, without spin–orbit coupling. The plasma frequency is Drude's, unscreened. All electrons are taken to have one mean free path λ, which isn't calculated. Correlations that make electrons heavier are left out."], "caution": "The crystal's structure or ground state is in some doubt; see the notes after the results.", "structure": {"cell": {"a": 4.465, "b": 6.59, "c": 8.109}, "sites": [["Y", "2a", 0, 0, 0], ["Mg", "2d", 0.5, 0, 0.5], ["Al", "8l", 0, 0.2184, 0.3361]], "relaxed_in": "r²SCAN", "starting_structure": "a calculated one from the Alexandria database"}, "values": {"plasma_frequency_eV": 4.74, "rms_fermi_velocity_1e5_m_per_s": 7.04, "resistivity_times_mean_free_path_1e-16_ohm_m2": 16.0, "lowest_plasma_frequency_eV": 4.0, "highest_plasma_frequency_eV": 5.21, "resistivity_times_mean_free_path_along_best_axis_1e-16_ohm_m2": 13.9, "resistivity_times_mean_free_path_along_worst_axis_1e-16_ohm_m2": 20.2}, "ground_state": {"method": "r²SCAN", "program": "dft", "energy_above_hull_meV_per_atom": 37, "magnetic_order": "none"}, "notes_on_the_results": {"notes": ["The plasma frequency is 5.21 eV along a, 4.91 along c and 4.00 along b, with a root mean square of 4.74. On their own k-mesh, these sums have 0.34 states per eV and atom at the Fermi level.", "The resistivity times λ is 13.9 × 10⁻¹⁶ Ω m² along a, 15.2 along c and 20.2 along b, with a harmonic mean of 16.0.", "The remaining notes are on the crystal's structure and ground state.", "Another structure of this formula, one from the Materials Project in space group P-3m1, lies 9 meV per atom below the crystal."]}, "run_times": {"this_property": ["r²SCAN single point with band energies (6 atoms, 360 k-points, bands at 112 k-points): 13 s on 4 vCPUs (Intel Xeon).", "r²SCAN single point with band energies, 4 runs (6 atoms, 360 k-points): from 7 s (bands at 320 k-points) to 10 s (bands at 749 k-points) on 16 vCPUs (AMD EPYC), summing to 35 s.", "BoltzTraP2, band interpolation and Boltzmann transport, 3 runs (6 atoms, 4 bands): from 6 s (112 irreducible k-points) to 10 s (749 irreducible k-points) on 4 vCPUs (AMD EPYC), summing to 24 s.", "Together these used 12 vCPU-minutes."]}}